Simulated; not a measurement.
{"material": "Co(0001) on SnO₂-ended BaSnO₃(001) (cubic perovskite structure)", "family": "metal films on oxides and halides", "design": {"metal": "Co(0001)", "substrate": "BaSnO3(001):SnO2"}, "interface": "Co(0001) on SnO₂-ended BaSnO₃(001) (cubic perovskite structure)", "metal_structure": "hcp", "model": "A clean film on a clean face, at 0 K. It is strained to a common cell with at least six of its atoms to a layer, and never to a smaller one or a multiple of that, even where the two lattices match, so it usually meets the face at many different sites. The work of adhesion is the work to part them, or twice the metal's surface energy if that is less. The contact angle follows from it by the Young–Dupré equation.", "method": "r²SCAN+rVV10 with PAW at 450 eV, in the DFT code. The learned potential PET-MAD searched for the face's reconstruction and the film's placing, and DFT relaxed the lowest that it found, with the ceramic's lower half held and the film's outer layers rigid. There is no dipole correction. Each material's crystal and surface energy, and an insulator's band edges, were calculated once beforehand, and aren't among this design's timed runs.", "check_against_measurements": {"summary": "The work of adhesion was compared with published wetting, mostly read at second hand (Harding 1970, Ogino 1973, Li 1992, Gladkikh 2015, and others). Nearly all is of liquid drops, whose works were divided by 0.78, the median ratio of the liquids' measured tensions to the calculated surface energies. On 46 pairs, changes were 0.73 J/m² off, against 0.84 for predicting none, but changes of substrate alone were no better than predicting none, and Fe, Co and Ni on silica came out about 1 J/m² too low. So the least change is supported only for a change of metal. A single contact angle, fitted to all pairs, does better, at 0.60. Pairs that reacted in the laboratory were left out, though some are allowed here, such as Ti on MgO. The angle was not scored, and the height and the barrier are unchecked. Three pairs that were found later, on Y₂O₃ and BaTiO₃, were missed by 0.4 to 0.6 J/m², and leave those figures nearly as they are. Only 16 of the listed crystals were compared, so the rest are unchecked, as are films of Sb, Bi and compounds.", "properties": {"work of adhesion": {"bar": "missed, with an error in a change of 0.73 J/m² where at most 0.45 was allowed, and 73% of signs right where 80% were needed", "least_change_taken_as_resolved": "0.8 J/m²"}}, "failed": {"a work of adhesion's change between two substrates": "an error in a change of 0.68 J/m², against a bar of 0.45 and 0.60 for predicting no change"}}, "warnings": ["A barrier below about 1 eV may be no barrier at all, since r²SCAN's Fermi level stops near its own conduction edge, which lies up to 0.8 eV below HSE06's.", "The pair was screened for reactions by a potential with no spin, which can miss this metal's."], "caution": "Some of these results are doubtful; see the notes after them.", "work_of_adhesion_J_per_m2": 1.88, "work_to_part_J_per_m2": 1.88, "work_to_part_before_sides_relax_J_per_m2": 2.36, "work_to_part_by_PET_MAD_J_per_m2": 2.11, "given_back_as_sides_relax_J_per_m2": {"film": 0.24, "ceramic": 0.24}, "contact_angle_degrees": 105, "metal_surface_energy_J_per_m2": 2.55, "ceramic_surface_energy_mean_of_both_faces_J_per_m2": 1.4, "first_layer_above_highest_ceramic_atom_angstrom": 1.87, "first_layer_to_nearest_ceramic_atom": {"Co–Ba": {"least_angstrom": 4.17, "mean_angstrom": 4.62, "film_atoms": 15, "film_atoms_near_the_least": 6, "near_means_within_angstrom": 0.35}, "Co–O": {"least_angstrom": 2.08, "mean_angstrom": 2.44, "film_atoms": 15, "film_atoms_near_the_least": 10, "near_means_within_angstrom": 0.35}, "Co–Sn": {"least_angstrom": 2.5, "mean_angstrom": 2.82, "film_atoms": 15, "film_atoms_near_the_least": 10, "near_means_within_angstrom": 0.35}}, "in_the_top_angstrom_of_a_cell_of_the_bare_face": "2 O and 1 Sn", "area_angstrom2": 84.8, "film_principal_strains": [0.0568, 0.0169], "angle_as_laid_between_film_shortest_in_plane_bond_and_face_shortest_repeat_degrees": 12.5, "k_mesh": [3, 3, 1], "electron_barrier_with_HSE06_edges_eV": -0.14, "ceramic_HSE06_gap_on_its_mesh_eV": 2.64, "barrier_range_over_the_middle_atoms_eV": 0.58, "barrier_definition": "The bulk's HSE06 conduction edge, lined up on the electrostatic potential at the slab's middle atoms, less the slab's r²SCAN+rVV10 Fermi level. The range is the span of those atoms' line-ups. That span is between single sites of a thin, relaxed slab, and isn't the mean's error. In 173 test designs the innermost atoms alone moved the mean by at most about 0.25 eV.", "bulk_HSE06_and_r2SCAN_edges_seconds_on_16_CPUs": 5, "structure_relaxed_by_PET_MAD": {"cell_angstrom": [[4.118, 8.237, 0.0], [-8.237, 4.118, 0.0], [0.0, 0.0, 25.122]], "elements": ["Ba", "Ba", "Ba", "Ba", "Ba", "O", "O", "O", "O", "O", "Sn", "Sn", "Sn", "Sn", "Sn", "O", "O", "O", "O", "O", "O", "O", "O", "O", "O", "Ba", "Ba", "Ba", "Ba", "Ba", "O", "O", "O", "O", "O", "Sn", "Sn", "Sn", "Sn", "Sn", "O", "O", "O", "O", "O", "O", "O", "O", "O", "O", "Co", "Co", "Co", "Co", "Co", "Co", "Co", "Co", "Co", "Co", "Co", "Co", "Co", "Co", "Co", "Co", "Co", "Co", "Co", "Co", "Co", "Co", "Co", "Co", "Co", "Co", "Co", "Co", "Co", "Co", "Co", "Co", "Co", "Co", "Co", "Co", "Co", "Co", "Co", "Co", "Co", "Co", "Co", "Co", "Co", "Co", "Co", "Co", "Co", "Co", "Co", "Co", "Co", "Co", "Co", "Co", "Co", "Co", "Co", "Co"], "positions_angstrom": [[-4.118, 4.118, 5.596], [-4.118, 8.236, 5.596], [-4.118, 12.355, 5.596], [0.0, 4.118, 5.596], [0.0, 8.236, 5.596], [-2.059, 6.178, 5.5], [-2.059, 10.296, 5.5], [-6.177, 6.178, 5.5], [2.059, 6.178, 5.5], [-2.059, 2.06, 5.5], [-2.059, 6.177, 7.538], [-2.059, 10.296, 7.538], [-6.178, 6.177, 7.538], [2.059, 6.177, 7.538], [-2.059, 2.059, 7.538], [-4.118, 6.177, 7.538], [-4.118, 10.296, 7.538], [0.0, 2.059, 7.538], [0.0, 6.177, 7.538], [-4.118, 2.059, 7.538], [-2.059, 4.118, 7.538], [-2.059, 8.237, 7.538], [-6.178, 4.118, 7.538], [2.059, 4.118, 7.538], [2.059, 8.237, 7.538], [-4.093, 4.054, 9.562], [-4.145, 8.295, 9.559], [0.024, 0.022, 9.532], [-0.003, 4.118, 9.632], [-0.025, 8.219, 9.535], [-1.887, 6.21, 9.66], [-2.059, 10.298, 9.747], [-6.351, 6.15, 9.666], [2.033, 6.035, 9.632], [-2.031, 2.202, 9.632], [-2.218, 6.064, 11.691], [-2.054, 10.298, 11.798], [-6.017, 6.294, 11.694], [2.018, 6.332, 11.68], [-2.007, 1.909, 11.692], [-4.118, 6.175, 11.046], [-4.109, 10.638, 11.792], [0.11, 2.281, 11.828], [-0.112, 5.954, 11.822], [-4.117, 1.743, 11.785], [-2.234, 3.964, 11.779], [-2.308, 8.173, 12.151], [-5.894, 4.166, 12.169], [-5.973, 8.396, 11.794], [2.064, 8.241, 11.066], [-2.057, 10.266, 14.208], [-2.821, 12.703, 13.862], [-5.32, 13.204, 13.961], [-7.866, 13.912, 13.733], [-1.244, 14.652, 14.069], [-3.794, 15.099, 13.743], [-6.219, 16.021, 13.729], [-0.458, 12.312, 13.819], [0.536, 16.535, 13.823], [-1.948, 16.974, 13.742], [-4.417, 17.83, 13.727], [1.274, 14.18, 14.073], [-0.326, 19.046, 13.749], [-2.839, 19.636, 13.972], [-5.35, 20.27, 13.846], [-0.522, 10.791, 15.765], [-1.459, 13.136, 15.782], [-3.913, 13.792, 15.713], [-6.399, 14.372, 15.654], [0.156, 15.212, 15.798], [-2.392, 15.732, 15.717], [-4.78, 16.289, 15.627], [-7.249, 16.747, 15.728], [1.815, 16.931, 15.802], [-0.622, 17.586, 15.66], [-3.07, 18.087, 15.678], [-5.434, 18.735, 15.725], [-3.227, 11.384, 15.775], [-5.584, 11.771, 15.741], [-3.948, 20.746, 15.7], [-2.029, 10.29, 17.618], [-2.852, 12.76, 17.618], [-5.323, 13.31, 17.618], [-7.794, 13.859, 17.618], [-1.205, 14.682, 17.618], [-3.676, 15.232, 17.618], [-6.147, 15.781, 17.618], [-0.381, 12.211, 17.618], [0.442, 16.604, 17.618], [-2.029, 17.153, 17.618], [-4.5, 17.702, 17.618], [1.266, 14.133, 17.618], [-0.381, 19.075, 17.618], [-2.852, 19.624, 17.618], [-5.323, 20.174, 17.618], [-0.656, 10.747, 19.622], [-1.479, 13.218, 19.622], [-3.95, 13.767, 19.622], [-6.421, 14.316, 19.622], [0.168, 15.14, 19.622], [-2.303, 15.689, 19.622], [-4.774, 16.238, 19.622], [-7.245, 16.787, 19.622], [1.815, 17.062, 19.622], [-0.656, 17.611, 19.622], [-3.127, 18.16, 19.622], [-5.598, 18.709, 19.622], [-3.127, 11.296, 19.622], [-5.598, 11.845, 19.622], [-3.95, 20.631, 19.622]]}, "structure_relaxed_by_DFT": {"cell_angstrom": [[4.118, 8.237, 0.0], [-8.237, 4.118, 0.0], [0.0, 0.0, 25.122]], "elements": ["Ba", "Ba", "Ba", "Ba", "Ba", "O", "O", "O", "O", "O", "Sn", "Sn", "Sn", "Sn", "Sn", "O", "O", "O", "O", "O", "O", "O", "O", "O", "O", "Ba", "Ba", "Ba", "Ba", "Ba", "O", "O", "O", "O", "O", "Sn", "Sn", "Sn", "Sn", "Sn", "O", "O", "O", "O", "O", "O", "O", "O", "O", "O", "Co", "Co", "Co", "Co", "Co", "Co", "Co", "Co", "Co", "Co", "Co", "Co", "Co", "Co", "Co", "Co", "Co", "Co", "Co", "Co", "Co", "Co", "Co", "Co", "Co", "Co", "Co", "Co", "Co", "Co", "Co", "Co", "Co", "Co", "Co", "Co", "Co", "Co", "Co", "Co", "Co", "Co", "Co", "Co", "Co", "Co", "Co", "Co", "Co", "Co", "Co", "Co", "Co", "Co", "Co", "Co", "Co", "Co", "Co", "Co"], "positions_angstrom": [[-4.118, 4.118, 5.596], [-4.118, 8.236, 5.596], [-4.118, 12.355, 5.596], [0.0, 4.118, 5.596], [0.0, 8.236, 5.596], [-2.059, 6.178, 5.5], [-2.059, 10.296, 5.5], [-6.177, 6.178, 5.5], [2.059, 6.178, 5.5], [-2.059, 2.06, 5.5], [-2.059, 6.177, 7.538], [-2.059, 10.296, 7.538], [-6.178, 6.177, 7.538], [2.059, 6.177, 7.538], [-2.059, 2.059, 7.538], [-4.118, 6.177, 7.538], [-4.118, 10.296, 7.538], [0.0, 2.059, 7.538], [0.0, 6.177, 7.538], [-4.118, 2.059, 7.538], [-2.059, 4.118, 7.538], [-2.059, 8.237, 7.538], [-6.178, 4.118, 7.538], [2.059, 4.118, 7.538], [2.059, 8.237, 7.538], [-4.112, 4.07, 9.599], [-4.128, 8.279, 9.589], [0.015, 0.023, 9.605], [0.004, 4.112, 9.648], [-0.001, 8.22, 9.587], [-1.91, 6.223, 9.62], [-2.057, 10.286, 9.668], [-6.316, 6.15, 9.634], [2.025, 6.098, 9.593], [-2.024, 2.139, 9.599], [-2.144, 6.121, 11.652], [-2.057, 10.287, 11.734], [-6.064, 6.243, 11.681], [2.06, 6.243, 11.634], [-2.064, 1.996, 11.643], [-4.104, 6.163, 11.175], [-4.118, 10.496, 11.661], [0.037, 2.111, 11.835], [-0.039, 6.104, 11.781], [-4.124, 1.854, 11.676], [-2.136, 4.046, 11.713], [-2.287, 8.199, 12.042], [-6.006, 4.141, 11.988], [-6.063, 8.325, 11.712], [2.049, 8.236, 11.315], [-2.126, 10.257, 14.231], [-2.899, 12.666, 13.802], [-5.338, 13.267, 13.989], [-7.873, 13.922, 13.83], [-1.284, 14.674, 14.149], [-3.756, 15.179, 13.825], [-6.204, 15.944, 13.862], [-0.553, 12.196, 13.879], [0.42, 16.487, 13.742], [-2.049, 16.996, 13.866], [-4.49, 17.864, 13.748], [1.067, 14.079, 14.087], [-0.352, 19.018, 13.778], [-2.863, 19.712, 13.968], [-5.401, 20.202, 13.939], [-0.551, 10.748, 15.857], [-1.398, 13.177, 15.879], [-3.864, 13.848, 15.794], [-6.365, 14.352, 15.794], [0.217, 15.249, 15.894], [-2.286, 15.775, 15.902], [-4.718, 16.271, 15.744], [-7.183, 16.762, 15.885], [1.876, 17.005, 15.915], [-0.588, 17.651, 15.71], [-3.079, 18.182, 15.762], [-5.521, 18.676, 15.809], [-3.145, 11.419, 15.881], [-5.549, 11.845, 15.83], [-3.924, 20.69, 15.821], [-2.077, 10.282, 17.825], [-2.901, 12.753, 17.825], [-5.372, 13.302, 17.825], [-7.843, 13.851, 17.825], [-1.254, 14.675, 17.825], [-3.725, 15.224, 17.825], [-6.196, 15.773, 17.825], [-0.43, 12.204, 17.825], [0.394, 16.597, 17.825], [-2.077, 17.146, 17.825], [-4.548, 17.695, 17.825], [1.217, 14.126, 17.825], [-0.43, 19.068, 17.825], [-2.901, 19.617, 17.825], [-5.372, 20.166, 17.825], [-0.704, 10.74, 19.828], [-1.528, 13.211, 19.828], [-3.999, 13.76, 19.828], [-6.47, 14.309, 19.828], [0.119, 15.132, 19.828], [-2.352, 15.682, 19.828], [-4.823, 16.231, 19.828], [-7.294, 16.78, 19.828], [1.766, 17.054, 19.828], [-0.704, 17.604, 19.828], [-3.176, 18.153, 19.828], [-5.646, 18.702, 19.828], [-3.176, 11.289, 19.828], [-5.646, 11.838, 19.828], [-3.999, 20.624, 19.828]]}, "notes_on_the_results": {"known_limit": "The work to part is the strained film's, while the metal's surface energy is the unstrained one. The contact angle, the cap on the work of adhesion and any interface energy therefore mix the two, and may be biased where the strain changes the film's area by over 5%, as it does in this cell. The size of that bias wasn't calculated. The size of a negative barrier is unsure. Such a value says only that this method finds no barrier, with r²SCAN+rVV10's Fermi level above even HSE06's bulk conduction edge. Electrons can then enter the ceramic and bend its bands over 1 to 3 nm, so the value depends on the depth at which it's read, which here is the middle of a thin slab. On TiO₂ and titanates, and less so on NaTaO₃ and WO₃, a negative value may come more from the line-up than from bending, as it depends on which atoms place the edge. Which atoms place the edge correctly wasn't established.", "warnings": ["The ceramic's top, from which the height is taken, is at its highest O, and 0.39 Å above the bare face's. Of the atoms in its outer 1 Å, 4 of 10 O have risen by 0.13 to 0.39 Å, 1 of 5 Sn has risen by 0.11 Å and 2 of 10 O have sunk by 0.34 to 0.48 Å. The rest have kept their heights within 0.1 Å."]}, "run_times": ["search of a film's placings with PET-MAD (110 atoms): 82 s on 16 vCPUs (AMD EPYC).", "r²SCAN+rVV10 relaxation of a slab (110 atoms): 862 s on 60 vCPUs (Intel Xeon).", "r²SCAN+rVV10 relaxation of a slab, 4 runs (50 to 60 atoms): 64 to 3,251 s each on 16 vCPUs (AMD EPYC, Intel Xeon).", "r²SCAN+rVV10 levels of a slab (110 atoms): 180 s on 60 vCPUs (Intel Xeon)."]}